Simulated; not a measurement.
{"formula": "Sc2Te5O13", "space_group": "P-1", "property": "dielectric response", "method": {"name": "r²SCAN perturbation theory for the field, and r²SCAN+rVV10 finite displacements for the vibrations, at 0 K", "program": "dft", "known_error": "In our tests against measurements, in r²SCAN, electronic permittivities under 5, in transition metals' compounds, were typically 10% off (4 crystals), and static ones under 20 were 4% off (85, mostly measured at room temperature)."}, "notes": ["The indices and the reflectance, at normal incidence, hold well below the gap and above the vibrations, and the polarisability is by Clausius and Mossotti's relation. A single permittivity is a mean over directions, and the single index and the reflectance follow from the mean electronic permittivity. The principal indices are listed lowest first, and the birefringence is their spread.", "Tensors have x along a and y in the plane of a and b, and a Born tensor is that of the atom at its site's listed position, with a row for each direction of the field. An element's sites are numbered in the structure's order.", "The listed frequencies are harmonic, at Γ and transverse, with each degenerate set given once. Stability away from Γ wasn't calculated.", "The values leave out spin–orbit coupling.", "The remaining notes are on the crystal's structure and ground state.", "The gap in r²SCAN+rVV10 is typically 20 to 30% too narrow, by our tests."], "values": {"static_permittivity": 16.7, "electronic_permittivity": 4.66, "ionic_permittivity": 12.0, "refractive_index": 2.16, "principal_refractive_indices": [2.112, 2.151, 2.209], "birefringence": 0.097, "reflectance_below_the_gap": 0.134, "electronic_polarisability_Å3_per_formula_unit": 36.7, "static_permittivity_tensor": [[18.3, 0, 2.1], [0, 14.6, -1.4], [2.1, -1.4, 17.3]], "electronic_permittivity_tensor": [[4.78, -0.06, 0.11], [-0.06, 4.57, -0.13], [0.11, -0.13, 4.62]], "born_charges_e": [{"site": "Sc1", "mean": 4.37, "tensor": [[4.52, 0.16, -0.54], [-0.27, 4.57, -0.16], [-0.38, -0.23, 4.03]]}, {"site": "Sc2", "mean": 4.07, "tensor": [[4.18, -0.43, 0.16], [-0.08, 4.05, -0.46], [0.07, -0.24, 3.97]]}, {"site": "Te1", "mean": 4.68, "tensor": [[4.59, 0.62, -0.59], [-0.04, 4.26, -0.58], [-0.08, -0.76, 5.2]]}, {"site": "Te2", "mean": 4.17, "tensor": [[3.87, 0.25, -0.11], [0.22, 5.51, 0.65], [-0.43, 0.46, 3.12]]}, {"site": "Te3", "mean": 4.14, "tensor": [[4.89, -0.91, 0.45], [-0.42, 4.09, 0.38], [0.97, -0.17, 3.44]]}, {"site": "Te4", "mean": 4.08, "tensor": [[4.53, -0.19, 0.63], [-0.23, 4.12, 0.57], [0.26, 0.92, 3.6]]}, {"site": "Te5", "mean": 4.13, "tensor": [[3.67, -0.41, 1.11], [-0.24, 2.96, -1.47], [1.12, -1.27, 5.75]]}, {"site": "O1", "mean": -2.36, "tensor": [[-2.94, 0.19, 0.95], [0.23, -1.9, 0.66], [-0.17, 0.63, -2.24]]}, {"site": "O2", "mean": -2.23, "tensor": [[-3.01, -0.38, 1.07], [0.05, -1.71, 0.09], [0.17, 0.27, -1.96]]}, {"site": "O3", "mean": -2.38, "tensor": [[-2.51, -0.73, 1.41], [-0.81, -1.59, 0.95], [0.69, 0.41, -3.04]]}, {"site": "O4", "mean": -2.41, "tensor": [[-1.28, -0.04, -0.13], [0.06, -4.58, -1.33], [-0.1, -0.29, -1.36]]}, {"site": "O5", "mean": -2.3, "tensor": [[-2.58, 0.84, 0.5], [0.8, -1.99, 0.42], [0.1, 0.86, -2.33]]}, {"site": "O6", "mean": -2.21, "tensor": [[-2.56, -1.08, -0.58], [-0.29, -2.35, -0.61], [-0.34, -0.68, -1.71]]}, {"site": "O7", "mean": -2.0, "tensor": [[-2.98, 0.64, 0.26], [-0.13, -1.63, 0.03], [0.1, -0.16, -1.39]]}, {"site": "O8", "mean": -2.08, "tensor": [[-2.9, -0.61, -0.28], [0.01, -1.95, -0.14], [-0.03, -0.01, -1.39]]}, {"site": "O9", "mean": -2.32, "tensor": [[-1.8, -0.27, -0.94], [-0.23, -2.48, -0.73], [-0.46, -0.67, -2.67]]}, {"site": "O10", "mean": -2.19, "tensor": [[-1.6, 0.29, -1.04], [0.16, -2.48, -0.05], [-0.32, -0.3, -2.49]]}, {"site": "O11", "mean": -2.39, "tensor": [[-1.9, -0.36, -1.39], [-0.32, -1.71, 0.02], [-0.95, -0.15, -3.56]]}, {"site": "O12", "mean": -2.49, "tensor": [[-1.82, 1.27, -0.67], [0.71, -2.63, 1.02], [-0.37, 1.18, -3.02]]}, {"site": "O13", "mean": -2.28, "tensor": [[-2.36, 1.14, -0.27], [0.81, -2.57, 0.75], [0.17, 0.2, -1.93]]}], "infrared_active_frequencies_cm-1": [61, 73, 84, 92, 101, 112, 118, 129, 136, 145, 157, 163, 175, 178, 183, 192, 197, 216, 218, 233, 244, 247, 255, 262, 269, 274, 286, 292, 304, 311, 315, 324, 334, 355, 359, 366, 375, 386, 404, 417, 432, 448, 457, 488, 533, 587, 604, 620, 638, 652, 684, 686, 719, 739, 768, 776, 814], "permittivity_that_each_adds": [0.33, 0.49, 0.43, 0.68, 0.19, 0.18, 0.28, 0.03, 0.07, 0.25, 0.14, 0.3, 0.3, 0.06, 0.29, 0.25, 0.25, 0.08, 0.3, 0.35, 0.15, 0.32, 0.64, 0.14, 1.28, 0.16, 0.05, 0.37, 0.16, 0.21, 0.25, 0.1, 0.38, 0.12, 0.26, 0.12, 0.01, 0.07, 0.11, 0.17, 0.11, 0.06, 0.09, 0.03, 0.22, 0.28, 0.36, 0.04, 0.03, 0.23, 0.09, 0.02, 0.03, 0.09, 0.0, 0.01, 0.03], "other_optical_frequencies_cm-1": [59, 64, 70, 72, 88, 98, 110, 117, 124, 134, 139, 153, 157, 162, 172, 176, 186, 193, 209, 216, 221, 226, 242, 246, 256, 265, 268, 284, 290, 295, 299, 313, 327, 335, 341, 350, 357, 362, 371, 392, 394, 414, 426, 439, 445, 459, 487, 562, 611, 639, 642, 650, 662, 684, 712, 727, 732, 744, 773, 808], "highest_polar_longitudinal_frequency_cm-1": 838}, "structure": {"cell": {"a": 6.598, "b": 8.531, "c": 10.371, "alpha": 86.46, "beta": 86.27, "gamma": 74.06}, "sites": [["Sc", "2i", 0.0105, 0.2548, 0.2463], ["Sc", "2i", 0.4478, 0.9563, 0.8093], ["Te", "2i", 0.1432, 0.86, 0.0991], ["Te", "2i", 0.1648, 0.2983, 0.6374], ["Te", "2i", 0.2657, 0.8984, 0.478], ["Te", "2i", 0.2888, 0.3813, 0.9745], ["Te", "2i", 0.4545, 0.4114, 0.2992], ["O", "2i", 0.0256, 0.8543, 0.5666], ["O", "2i", 0.0471, 0.3286, 0.0509], ["O", "2i", 0.0673, 0.7721, 0.2827], ["O", "2i", 0.0785, 0.5126, 0.6962], ["O", "2i", 0.1422, 0.0022, 0.9111], ["O", "2i", 0.2301, 0.0171, 0.1844], ["O", "2i", 0.3051, 0.7309, 0.7784], ["O", "2i", 0.3192, 0.2444, 0.2915], ["O", "2i", 0.3367, 0.0072, 0.6148], ["O", "2i", 0.3543, 0.2178, 0.7703], ["O", "2i", 0.3504, 0.4932, 0.1171], ["O", "2i", 0.449, 0.6854, 0.5193], ["O", "2i", 0.4794, 0.1763, 0.0152]], "relaxed_in": "r²SCAN+rVV10", "starting_structure": "a calculated one from the Materials Project"}, "ground_state": {"method": "r²SCAN+rVV10", "program": "dft", "energy_above_hull_meV_per_atom": 0, "magnetic_order": "none"}, "notes_on_the_results": {"notes": ["Of the 12.0 that the ions add to the mean permittivity, 1.28 comes from the vibration at 269 cm⁻¹ (kinetic energy 73% O, 15% Sc and 12% Te). The lowest vibration that adds 0.1 or more is at 61 cm⁻¹ (70% Te and 28% O), and adds 0.33. The polar vibrations' mean frequency, weighted by what each adds and taken over inverse squares, is 151 cm⁻¹.", "The lowest optical vibration's kinetic energy is 69% Te, 19% O and 11% Sc, and the highest one's 94% O.", "The structure's symmetry forbids piezoelectricity."]}, "run_times": {"this_property": ["r²SCAN+rVV10 finite-difference Γ-point phonons with their ground state (40 atoms, 18 k-points): 38 min on 16 vCPUs (Intel Xeon).", "r²SCAN DFPT permittivity and Born charges with their ground state (40 atoms, 18 k-points, further k-points of its own for the field's response): 37 s on 16 vCPUs (AMD EPYC).", "Together these used 10 vCPU-hours."]}}